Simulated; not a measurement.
{"formula": "FeSeS", "space_group": "P2_1/c", "property": "Bader charges", "method": {"name": "r²SCAN, with Bader's analysis of the density", "program": "our DFT code", "known_error": "In our tests on over 100 crystals, our DFT code's and VASP's mean charges of an element differed by 0.01 e in the median, and by about 0.3 e at most, in perchlorates, where our DFT code's match a calculation with all the electrons."}, "notes": ["A Bader charge is not an oxidation state: in a salt it's usually smaller, and in an alloy it also counts how the atoms share the space.", "Our own script averages the atoms' charges, and gives any maximum of the density on a bond between two like atoms of a non-metal or metalloid to those atoms."], "structure": {"cell": {"a": 5.785, "b": 5.581, "c": 5.777, "beta": 105.93}, "sites": [["Fe", "4e", 0.2378, 0.0094, 0.2445], ["Se", "4e", 0.3505, 0.627, 0.148], ["S", "4e", 0.1416, 0.1267, 0.856]], "relaxed_in": "r²SCAN", "starting_structure": "a calculated one from the Alexandria database"}, "values": {"mean_charges_e": {"Fe": 0.72, "Se": -0.22, "S": -0.5}, "mean_basin_volumes_Å3": {"Fe": 9.7, "Se": 18.4, "S": 16.7}}, "ground_state": {"method": "r²SCAN", "program": "our DFT code", "energy_above_hull_meV_per_atom": 27, "magnetic_order": "none"}, "notes_on_the_results": {"notes": ["The remaining notes are on the crystal's structure and ground state.", "At its size, the gap in r²SCAN is typically 20 to 40% too narrow, by our tests, and can be under half the real one."]}, "run_times": {"this_property": ["Our DFT code, r²SCAN single point with Bader charges (12 atoms, 240 k-points): 38 s on 4 vCPUs (AMD EPYC)."]}}